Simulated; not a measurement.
{"formula": "AgGaGeS4", "space_group": "I-4", "property": "point defect", "of": {"defect": "Mg on Ga's site"}, "method": {"name": "r²SCAN supercell at one k-point, searched from several starting structures in PBEsol, corrected for its size, and set against HSE06's band edges", "program": "VASP 6.6.1, with our DFT code for the band edges and the permittivity, and pydefect 0.10.1 for the correction", "known_error": "Twenty-four acceptors' levels were 0.26 eV from measured ones on average, and mostly too deep, and localised holes were up to 0.8 eV too deep; formation energies were 0.5 eV off for Schottky and Frenkel pairs, nearly all in halides, and a like calculation of neutral oxygen vacancies was 0.8 eV off."}, "notes": ["Charges from +3 to −1 were calculated, in a supercell of 56 atoms whose images lie 11.5 Å apart. There, at one mean-value k-point, away from Γ, VASP relaxed 15 defect structures with PBEsol, and then, with r²SCAN, the best at each charge that the defect held. A relaxation stops, often at its first step in the second functional, once it is predicted to gain under 4 meV more in the first or 8 meV in the second, and that gain is counted. One that runs out of steps may have up to 50 meV left. The size correction (after Kumagai and Oba) uses a static permittivity of 8.4 to 8.8 by axis.", "The remaining notes are on the crystal's structure and ground state.", "r²SCAN puts Cu's and Ag's filled d levels too high, so such a compound's gap is typically 0.6 to 1.1 eV too narrow, and can close."], "caution": "Some of these results are doubtful; see the notes after them.", "structure": {"cell": {"a": 5.737, "c": 9.675}, "sites": [["Ag", "2a", 0, 0, 0], ["Ga", "2b", 0, 0, 0.5], ["Ge", "2c", 0, 0.5, 0.25], ["S", "8g", 0.2187, 0.2435, 0.3646]], "relaxed_in": "r²SCAN", "starting_structure": "a calculated one from the Alexandria database"}, "values": {"host_band_gap_eV": 3.07, "stable_charges": [0, -1], "further_charges_may_be_stable": true, "transition_levels": [{"charges": "0/-1", "above_valence_band_eV": 0.56, "below_conduction_band_eV": 2.51, "kind": "hole localised at the defect"}], "formation_energy_with_fermi_level_at_valence_band_top_eV": {"+1": 1.48, "0": 1.35, "-1": 1.92}, "formation_energy_with_fermi_level_in_mid_gap_eV": 0.39, "growth_for_these_energies": {"favours_the_defect": "most", "chemical_potentials_from_elements_at_0_K_eV": {"Mg": -3.48, "Ga": -2.25}, "in_equilibrium_with": ["elemental S", "solid Ag₂GeS₃ from the Materials Project", "solid Mg₂GeS₄ from the Materials Project"]}, "unpaired_electrons": {"0": 1, "-1": 0}}, "ground_state": {"method": "r²SCAN", "program": "our DFT code", "energy_above_hull_meV_per_atom": 0, "magnetic_order": "none"}, "notes_on_the_results": {"notes": ["Aligned by the mean electrostatic potential, HSE06's valence-band top lies 0.52 eV below r²SCAN's, and its conduction-band bottom 0.22 eV above r²SCAN's, whose gap is 2.33 eV with the supercell's settings. Unless it is said below, a deep level stays put while those edges move, so its depth changes by that edge's shift.", "At the level (0/−1) the hole is localised on and around one Ag (one with 4 S neighbours). Its energy is taken from the orbital that it empties, in the distorted cell with that orbital filled, since r²SCAN would spread it out, and moves with the valence-band top from r²SCAN to HSE06. In our tests holes that spread this far over their neighbours came out 0.2 to 0.3 eV too deep in a cell of the usual size. It isn't known whether the defect can turn positive, since no starting structure put a second hole into the first one's distortion.", "At a charge of −1, it has 4 S at 2.40 Å, where Ga had 4 S at 2.29 Å. At a charge of 0 the defect has the localised hole. 38% of its orbital is on one Ag, with 38% in all on three S nearby. The Ag's 4 bonds to S, of 2.50 to 2.57 Å, change by between −0.06 and +0.02 Å.", "At a charge of +1 it or the atoms near it can rearrange, but the best such structure that was found misses being stable by 0.13 eV where it comes nearest: it has 4 S at 2.36 to 2.54 Å, where Ga had 4 S at 2.29 Å, and lies 0.4 Å off the site, and one S atom has moved 1.1 Å off its site, and two S have formed a bond of 2.09 Å.", "The following capture's numbers are only for information, and aren't settled, since the carrier is loosely trapped, and in GaN such a one's emission came out 0.8 eV too low. At a charge of 0 the defect can capture an electron from the conduction-band bottom, which frees 2.51 eV. The atoms then move, by 3.1 amu^½ Å in mass-weighted distance, and give 0.25 eV to phonons, so the emission peaks at 2.26 eV. Of that relaxation, 0.08 eV is the correction for the cell's size, mostly for the ions' polarisation beyond it. The motion and its forces are only those within the cell. By the forces that set off that motion, the phonons' mean energy is 33 meV, and so the Huang–Rhys factor is 7.4. That makes the band 0.21 eV wide at half its height in the cold, and 0.28 eV at 300 K. The two states' parabolas cross 5.2 eV up, which is the classical barrier to capture without light. Any error in HSE06's gap passes into these energies.", "These further numbers aren't settled. A state at a charge of +2 isn't counted, since this method can't put a further, loosely held hole on the same footing as the trapped first one. If it is counted, then by r²SCAN's own states, at +3, +2, +1, 0 and −1, without the trapped one, (+2/−1) lies 0.22 eV above the valence-band top.", "With the Fermi level less than 1.15 eV below the conduction-band bottom its energy is below zero, so it would form until it had pushed the Fermi level back.", "Only the nearest neighbours are listed, so longer bonds may be left out. HSE06 often makes so wide a gap too narrow, by a few tenths of an eV or, in the widest, by over 2 eV, so levels may lie further from one edge or both than is given, and one just inside the true gap may be missed. The edges' error also passes into the formation energies of charged states, and of those with a shallow or localised carrier.", "The remaining notes are on the crystal's structure and ground state.", "Learned potentials relaxed some other structures of this formula and put them higher, and DFT didn't calculate them, so one may still be lower."]}, "run_times": {"this_property": ["Our DFT code, r²SCAN single point (7 atoms, 4×4×4 k-mesh): 5 s on 4 vCPUs (AMD EPYC).", "Our DFT code, HSE06 single point with band energies (7 atoms, 4×4×4 k-mesh, bands at 3 k-points): 47 s on 16 vCPUs (AMD EPYC).", "Our DFT code, r²SCAN single point with band energies (7 atoms, 5×5×5 k-mesh, bands at 4 k-points): 8 s on 4 vCPUs (AMD EPYC).", "Our DFT code, r²SCAN DFPT Γ-point phonons, permittivity and Born charges with their ground state (7 atoms, 5×5×5 k-mesh, further k-points of its own for the field's response): 24 s on 16 vCPUs (AMD EPYC).", "pydefect, finite-size charge corrections, 22 runs: 2 to 3 s each on 4 vCPUs (Intel Xeon), summing to 47 s.", "Its runs, timed or not, include those on the perfect crystal, and any on an element, but not those behind its hull of competing phases."]}}